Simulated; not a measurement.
{"material": "amorphous SiO₂/largely crystalline HfO₂ with an oxide layer of 75% Ca and 25% La", "family": "dipole layers between amorphous silica and largely crystalline hafnia", "design": {"dopant": "La", "codopant": "Ca", "share": 75}, "added_cations_1e14_per_cm2": {"Ca": 5.44, "La": 1.81}, "method": "Learned potentials made this structure. NEP89 quenched the two films, and PET-MAD relaxed them, and then, with every mass set to 25 u, melted the middle of the stack at 5000 K, held it at 3200 K for 4.5 ps, cooled it to 1400 K in 9 ps and then to 100 K, and relaxed it. r²SCAN at 500 eV (PAW, Γ point, dipole correction) then relaxed it for up to 12 steps, towards 0.12 eV/Å. Atoms tagged 0 stayed where the potentials put them, and those tagged 2 moved as one body. The undoped stacks' and crystalline oxides' values were calculated beforehand in the DFT code, with the same PAW files. A threshold shift is the vacuum step of a blank, which is the same stack with a layer of HfO₂, less this stack's.", "check_against_measurements": "This method missed its check: for six elements, differences between mean shifts were 0.32 V off, where 0.25 was allowed and predicting no change gives 0.44. That supports a large change's direction, and not its size. The other quantities are unchecked. No measured shift was compared for Ca.", "limits": "There is no silicon channel, gate metal or fixed charge, and the layer was put at the interface by hand. The potentials have no explicit long-range electrostatics. PET-MAD's energies favour large dipoles more than r²SCAN's do, so it probably exaggerates differences between layers. The slab's free faces can set its gap. The melt's height is fixed by an assumed volume for each oxide, which the added thickness mostly repeats.", "note": "This is one small glass. Its step scatters from glass to glass by 0.6 to 1.2 V, depending on the layer, so only the mean of many is a prediction. A state's shares are as the DFT code divides it among the atoms, and another division would give other shares.", "zero_of_the_shifts": "The blank only adds HfO₂ to HfO₂, which should shift nothing, yet its vacuum step lies 0.26 ± 0.05 V from that of the stack with no layer, for an unknown cause. So the zero of these shifts is unsure by about that much, and those from the blank were mostly more negative than the measured ones.", "threshold_shift_of_all_cells_V": {"mean": -0.811, "standard_error": 0.077, "cells": 128, "mean_from_the_stack_with_no_layer": -0.547}, "r2SCAN": {"vacuum_step_hafnia_less_silica_eV": -0.749, "slab_gap_eV": 4.032, "highest_filled_state_shares": {"O": 0.94, "Si": 0.02, "Hf": 0.02, "Ca": 0.01, "La": 0.01}, "lowest_empty_state_shares": {"O": 0.51, "Si": 0.02, "Hf": 0.37, "Ca": 0.01, "La": 0.08}, "threshold_shift_V": -1.195, "largest_force_left_eV_per_angstrom": 0.098, "dopants": {"Ca": {"effective_coordination_number": 5.0, "oxygen_bond_angstrom": 2.351, "share_of_its_oxygens_on_Si": 0.69, "share_of_its_oxygens_on_Hf": 0.38}, "La": {"effective_coordination_number": 6.82, "oxygen_bond_angstrom": 2.482, "share_of_its_oxygens_on_Si": 0.53, "share_of_its_oxygens_on_Hf": 0.53}}, "Si_O_Si_bridges": 39, "oxygens_on_one_Si": 17, "O_O_bonds": 0}, "structure_from_the_learned_potentials": {"cell_angstrom": [10.5, 10.5, 29.0], "elements": "O O O O O Si Si O Si Si Si Si O O O O O O Si O O O Si O Si Si O Si Si O O O O O O Si O O O O Si O O O O Si Si Si O O O Si Si Si O O O O O O O Si O O O Si O O Si Si O O Hf Hf O Hf Hf O Hf O O O O O Hf O O O O Hf O O Hf Hf Hf Hf Hf O Hf O O Hf Hf O O O O O O O O Hf O O Hf O Hf O O O O O Hf O O Hf O O O O O Hf O O O O Hf O Hf O O O Hf O O Ca O O O La Ca Ca O La Ca Ca O O O O Ca", "tags": "11100010101011010011110001001100010111001110101101010011110111000111000021212112221112111112212111112221211122222222222121111112212221112112122211111111111111111", "positions_angstrom": [[7.927, 0.619, 10.34], [0.962, 7.966, 9.435], [10.343, 8.942, 14.157], [3.056, 2.138, 5.379], [9.836, 2.84, 7.671], [6.588, 8.017, 8.628], [7.875, 7.126, 16.352], [6.633, 6.939, 7.424], [2.557, 8.248, 9.342], [5.746, 5.693, 6.936], [5.211, 2.69, 11.571], [9.728, 3.36, 6.117], [8.749, 8.586, 11.83], [2.498, 0.051, 15.865], [7.892, 8.933, 8.474], [2.92, 9.757, 13.343], [4.562, 0.267, 6.546], [6.863, 2.815, 7.611], [7.993, 7.27, 11.179], [0.976, 2.54, 12.528], [5.858, 1.426, 12.421], [6.61, 7.537, 10.194], [1.737, 2.535, 6.212], [1.404, 1.349, 7.288], [3.181, 6.99, 6.792], [0.151, 6.597, 9.841], [0.522, 5.616, 8.62], [4.098, 9.515, 7.412], [9.881, 9.372, 12.707], [0.815, 9.388, 11.842], [2.936, 9.624, 8.564], [5.341, 8.984, 8.302], [10.031, 4.957, 6.242], [9.488, 0.49, 12.855], [1.696, 6.51, 6.39], [8.78, 1.48, 14.043], [3.099, 8.336, 10.904], [2.126, 7.297, 13.043], [3.284, 7.019, 8.426], [5.412, 4.876, 8.297], [3.582, 9.808, 14.915], [0.45, 1.684, 9.754], [5.824, 4.08, 12.052], [1.871, 3.975, 6.981], [2.513, 4.786, 12.465], [6.883, 3.196, 6.017], [1.338, 5.881, 12.742], [2.417, 3.172, 12.811], [3.531, 8.483, 6.29], [3.882, 4.104, 18.214], [0.426, 2.668, 5.256], [2.231, 8.719, 12.284], [5.512, 3.273, 8.412], [0.095, 1.511, 8.244], [9.051, 6.765, 10.018], [7.389, 6.319, 12.281], [0.641, 6.059, 11.274], [0.392, 5.578, 13.978], [6.562, 4.777, 5.887], [4.911, 0.222, 14.729], [7.433, 0.684, 14.499], [8.354, 10.331, 9.106], [9.449, 0.382, 8.146], [4.343, 6.039, 6.211], [8.344, 2.953, 5.409], [5.96, 1.279, 14.054], [5.462, 2.689, 9.925], [3.846, 8.324, 15.383], [0.892, 5.282, 7.082], [4.426, 1.811, 6.17], [4.299, 2.592, 7.593], [5.72, 2.302, 5.321], [7.436, 1.781, 23.314], [0.462, 2.706, 19.431], [2.183, 0.637, 23.733], [0.444, 8.116, 19.547], [3.935, 1.788, 23.313], [5.64, 9.47, 20.123], [4.318, 6.419, 15.676], [2.18, 5.891, 23.741], [0.432, 3.041, 21.734], [9.183, 8.331, 23.682], [4.017, 6.645, 17.976], [8.888, 8.364, 16.436], [3.91, 2.747, 19.635], [5.687, 0.637, 23.736], [4.008, 1.442, 17.888], [2.486, 5.459, 16.19], [0.779, 1.496, 17.764], [7.552, 2.898, 19.694], [9.053, 1.736, 19.15], [0.43, 5.566, 21.926], [3.93, 7.041, 23.311], [2.245, 0.172, 18.191], [9.183, 9.699, 22.204], [5.69, 5.388, 18.432], [7.504, 8.209, 19.584], [5.874, 1.702, 19.592], [9.245, 5.439, 18.342], [0.463, 6.646, 17.98], [9.18, 5.889, 23.744], [0.432, 1.784, 23.314], [5.684, 9.702, 22.208], [5.747, 6.966, 19.82], [5.682, 5.893, 23.74], [2.229, 1.586, 19.782], [5.65, 4.175, 20.106], [2.099, 4.135, 19.993], [7.435, 0.316, 21.916], [5.682, 3.079, 23.688], [9.183, 3.076, 23.696], [2.182, 9.705, 22.204], [2.179, 8.332, 23.677], [0.432, 8.292, 21.724], [7.433, 7.038, 23.313], [0.432, 0.319, 21.918], [9.182, 4.448, 22.221], [7.442, 3.039, 21.735], [5.679, 8.333, 23.683], [2.175, 9.439, 20.024], [3.933, 8.293, 21.724], [9.846, 1.554, 15.269], [2.196, 5.463, 18.285], [2.203, 6.892, 19.778], [9.143, 6.903, 19.728], [5.512, 0.077, 18.477], [0.395, 4.137, 17.922], [7.437, 8.288, 21.726], [3.932, 5.565, 21.928], [3.961, 9.357, 18.128], [3.936, 0.319, 21.92], [5.682, 4.453, 22.218], [2.184, 3.078, 23.688], [7.347, 6.818, 17.924], [9.291, 4.162, 20.068], [7.213, 9.701, 18.068], [0.431, 7.04, 23.31], [8.902, 5.782, 16.218], [3.929, 7.978, 19.624], [9.181, 0.632, 23.734], [9.219, 9.384, 20.009], [7.434, 5.565, 21.927], [2.18, 4.452, 22.217], [3.934, 3.041, 21.731], [2.528, 2.876, 14.433], [0.335, 7.346, 15.655], [3.614, 2.544, 11.896], [7.484, 4.222, 18.216], [6.627, 7.078, 15.375], [6.932, 4.774, 14.166], [4.969, 6.091, 11.79], [0.58, 3.87, 15.437], [8.521, 2.915, 13.394], [9.354, 0.07, 17.276], [4.058, 3.066, 16.105], [1.196, 0.818, 14.089], [5.51, 4.954, 16.435], [4.748, 5.791, 13.914], [0.722, 9.291, 17.894], [5.782, 2.704, 14.759], [9.601, 2.271, 11.281]]}, "structure_after_r2SCAN": {"cell_angstrom": [10.5, 10.5, 29.0], "elements": "O O O O O Si Si O Si Si Si Si O O O O O O Si O O O Si O Si Si O Si Si O O O O O O Si O O O O Si O O O O Si Si Si O O O Si Si Si O O O O O O O Si O O O Si O O Si Si O O Hf Hf O Hf Hf O Hf O O O O O Hf O O O O Hf O O Hf Hf Hf Hf Hf O Hf O O Hf Hf O O O O O O O O Hf O O Hf O Hf O O O O O Hf O O Hf O O O O O Hf O O O O Hf O Hf O O O Hf O O Ca O O O La Ca Ca O La Ca Ca O O O O Ca", "tags": "11100010101011010011110001001100010111001110101101010011110111000111000021212112221112111112212111112221211122222222222121111112212221112112122211111111111111111", "positions_angstrom": [[7.904, 0.624, 10.322], [0.941, 8.006, 9.33], [10.466, 9.086, 14.105], [3.056, 2.138, 5.379], [9.836, 2.84, 7.671], [6.588, 8.017, 8.628], [8.04, 6.951, 16.099], [6.633, 6.939, 7.424], [2.541, 8.244, 9.304], [5.746, 5.693, 6.936], [5.198, 2.585, 11.5], [9.728, 3.36, 6.117], [8.749, 8.535, 11.863], [2.597, 0.018, 15.661], [7.892, 8.933, 8.474], [2.967, 9.749, 13.171], [4.562, 0.267, 6.546], [6.863, 2.815, 7.611], [8.014, 7.249, 11.143], [0.934, 2.606, 12.417], [5.799, 1.273, 12.291], [6.614, 7.54, 10.188], [1.737, 2.535, 6.212], [1.404, 1.349, 7.288], [3.181, 6.99, 6.792], [0.144, 6.651, 9.78], [0.522, 5.616, 8.62], [4.098, 9.515, 7.412], [9.922, 9.373, 12.639], [0.811, 9.307, 11.72], [2.936, 9.624, 8.564], [5.341, 8.984, 8.302], [10.031, 4.957, 6.242], [9.547, 0.49, 12.679], [1.696, 6.51, 6.39], [8.825, 1.425, 13.883], [3.094, 8.26, 10.844], [2.105, 7.29, 13.011], [3.284, 7.019, 8.426], [5.412, 4.876, 8.297], [3.633, 9.709, 14.731], [0.467, 1.676, 9.745], [5.854, 3.95, 11.976], [1.871, 3.975, 6.981], [2.536, 4.786, 12.317], [6.883, 3.196, 6.017], [1.365, 5.87, 12.634], [2.409, 3.171, 12.663], [3.531, 8.483, 6.29], [4.054, 3.97, 17.957], [0.426, 2.668, 5.256], [2.232, 8.677, 12.196], [5.512, 3.273, 8.412], [0.095, 1.511, 8.244], [9.047, 6.816, 9.935], [7.452, 6.184, 12.147], [0.644, 6.115, 11.2], [0.404, 5.549, 13.842], [6.562, 4.777, 5.887], [5.041, -0.007, 14.582], [7.512, 0.558, 14.3], [8.351, 10.331, 9.099], [9.449, 0.382, 8.146], [4.343, 6.039, 6.211], [8.344, 2.953, 5.409], [6.012, 1.114, 13.907], [5.47, 2.612, 9.869], [3.762, 8.2, 15.172], [0.892, 5.282, 7.082], [4.426, 1.811, 6.17], [4.299, 2.592, 7.593], [5.72, 2.302, 5.321], [7.62, 1.593, 23.004], [0.622, 2.534, 19.153], [2.368, 0.449, 23.424], [0.613, 7.943, 19.245], [4.12, 1.6, 23.004], [5.811, 9.312, 19.799], [4.403, 6.334, 15.46], [2.365, 5.703, 23.432], [0.617, 2.853, 21.425], [9.368, 8.143, 23.373], [4.183, 6.5, 17.712], [9.092, 8.145, 16.223], [4.087, 2.572, 19.34], [5.872, 0.449, 23.427], [4.152, 1.298, 17.617], [2.625, 5.339, 15.944], [0.922, 1.324, 17.511], [7.718, 2.72, 19.389], [9.22, 1.561, 18.878], [0.615, 5.378, 21.617], [4.115, 6.853, 23.001], [2.405, 0.024, 17.924], [9.368, 9.51, 21.895], [5.864, 5.227, 18.156], [7.675, 8.046, 19.282], [6.056, 1.529, 19.264], [9.401, 5.27, 18.068], [0.619, 6.475, 17.705], [9.365, 5.701, 23.434], [0.617, 1.596, 23.004], [5.869, 9.514, 21.898], [5.915, 6.8, 19.539], [5.867, 5.705, 23.431], [2.397, 1.427, 19.517], [5.84, 3.995, 19.808], [2.264, 3.965, 19.702], [7.62, 0.128, 21.606], [5.867, 2.891, 23.378], [9.368, 2.888, 23.387], [2.367, 9.517, 21.895], [2.364, 8.144, 23.367], [0.617, 8.104, 21.414], [7.618, 6.85, 23.004], [0.617, 0.131, 21.609], [9.367, 4.26, 21.912], [7.627, 2.851, 21.425], [5.864, 8.145, 23.373], [2.348, 9.268, 19.724], [4.118, 8.105, 21.415], [9.884, 1.533, 15.103], [2.355, 5.304, 18.034], [2.373, 6.732, 19.5], [9.306, 6.733, 19.449], [5.682, -0.087, 18.147], [0.555, 3.974, 17.645], [7.622, 8.1, 21.417], [4.116, 5.377, 21.618], [4.127, 9.206, 17.82], [4.121, 0.131, 21.611], [5.868, 4.265, 21.909], [2.369, 2.89, 23.379], [7.513, 6.64, 17.667], [9.455, 3.992, 19.767], [7.374, 9.528, 17.753], [0.616, 6.852, 23.001], [8.994, 5.562, 15.943], [4.102, 7.83, 19.323], [9.366, 0.444, 23.425], [9.402, 9.217, 19.676], [7.619, 5.377, 21.617], [2.365, 4.264, 21.908], [4.119, 2.853, 21.422], [2.551, 2.83, 14.261], [0.605, 7.346, 15.471], [3.587, 2.509, 11.754], [7.644, 4.043, 17.907], [6.757, 6.994, 15.165], [6.979, 4.655, 14.044], [5.073, 5.975, 11.59], [0.527, 3.816, 15.228], [8.519, 2.854, 13.251], [9.516, -0.106, 17.01], [4.094, 2.991, 15.881], [1.262, 0.816, 13.937], [5.628, 4.839, 16.15], [4.811, 5.761, 13.689], [0.914, 9.104, 17.574], [5.832, 2.524, 14.628], [9.565, 2.348, 11.183]]}, "run_times": ["melt and quench of 2 cells with the learned potential PET-MAD, 64 runs (161 atoms): 1,942 to 5,912 s each on 4 vCPUs (AMD EPYC, Intel Xeon).", "r²SCAN relaxation, 128 runs (161 atoms): 113 to 760 s each on 16 vCPUs (AMD EPYC, Intel Xeon).", "HSE06 single point, 4 runs (161 atoms): 579 to 783 s each on 16 vCPUs (AMD EPYC, Intel Xeon)."]}